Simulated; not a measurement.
{"formula": "K2SrZrTe4", "space_group": "P2/m", "property": "spin–orbit splittings at the band edges", "method": {"name": "r²SCAN with spin–orbit coupling", "program": "dft", "known_error": "In our tests on 11 semiconductors with no atom heavier than tellurium, r²SCAN's split-off energies were typically 5% under the measured ones (in Carrier and Wei, arXiv:cond-mat/0403409), while its gaps are usually too narrow, and its spin splittings have had only one test against measurement (Sakano et al., arXiv:1205.3005)."}, "notes": ["The bands, and so the gap, were made self-consistent with spin–orbit coupling, with no atom moved.", "The crystal has an inversion, which with time reversal keeps every level twofold, so no band's spins are split.", "The remaining notes are on the crystal's structure and ground state.", "The ground state's two gaps alone don't show whether spin–orbit coupling has inverted the bands.", "With spin–orbit coupling a gap in r²SCAN+rVV10 is usually too narrow, unless the bands are inverted, so it needn't be nearer the real one than the gap without."], "caution": "Some of these results are doubtful; see the notes after them.", "structure": {"cell": {"a": 7.933, "b": 4.433, "c": 8.44, "beta": 106.98}, "sites": [["K", "1a", 0, 0, 0], ["K", "1e", 0.5, 0.5, 0], ["Sr", "1f", 0, 0.5, 0.5], ["Zr", "1g", 0.5, 0, 0.5], ["Te", "2m", 0.2705, 0, 0.7144], ["Te", "2n", 0.2902, 0.5, 0.2953]], "relaxed_in": "r²SCAN+rVV10", "starting_structure": "a calculated one from the Alexandria database"}, "values": {"r²SCAN_gap_without_the_coupling_eV": 0.5, "r²SCAN_gap_with_the_coupling_eV": 0.32, "valence_top_at": "Γ", "conduction_bottom_at": "Γ", "valence_spin_splitting_meV": 0, "valence_spin_splitting_coefficient_α_eV_Å": 0, "conduction_spin_splitting_meV": 0, "conduction_spin_splitting_coefficient_α_eV_Å": 0}, "ground_state": {"method": "r²SCAN+rVV10", "program": "dft", "energy_above_hull_meV_per_atom": 28, "magnetic_order": "none"}, "notes_on_the_results": {"notes": ["In so narrow a gap the coupling may have inverted the bands, which this calculation doesn't check.", "Without the coupling, the valence edge at Γ has three levels within 574 meV. With it, the second pair of levels there lies 325 meV lower than the first, and the third 1.08 eV lower. The closest fit to one threefold level has a split-off energy of 818 meV. That doesn't count as a value, since levels so far apart may be unrelated, and fit by chance.", "Without the coupling, the conduction edge isn't a threefold level that lies clear of the other bands, so it gets no split-off energy.", "The remaining notes are on the crystal's structure and ground state.", "In r²SCAN+rVV10, a gap as narrow as this crystal's is often half the real one, or less."]}, "run_times": {"this_property": ["r²SCAN single point, 2 runs (8 atoms): 13 s (32 k-points) and 31 s (140 k-points) on 4 vCPUs (Intel Xeon).", "r²SCAN single point with band energies (8 atoms, 80 k-points, bands at 137 k-points): 16 s on 16 vCPUs (Intel Xeon).", "r²SCAN single point with band energies (8 atoms, 80 k-points, bands at 5 k-points): 21 s on 4 vCPUs (Intel Xeon).", "r²SCAN+SOC single point with band energies (8 atoms, 54 k-points, with a search for the band edges over many further k-points): 18 s on 16 vCPUs (Intel Xeon).", "Together these used 13 vCPU-minutes."]}}